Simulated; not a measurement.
{"formula": "HoNi4B", "space_group": "P6/mmm", "property": "Bader charges", "method": {"name": "r²SCAN, with Bader's analysis of the density", "program": "our DFT code", "known_error": "In our tests on ten compounds of lanthanides with 4f in the core, our DFT code's charge on the lanthanide was 0.03 to 0.08 e higher than VASP's, and no other element's differed by more."}, "notes": ["Sites are numbered by element in the order of the structure's list, and are given only where an element's atoms differ by 0.05 e or more.", "A Bader charge is not an oxidation state: in a salt it's usually smaller, and in an alloy it also counts how the atoms share the space.", "Our own script averages the atoms' charges, and gives any maximum of the density on a bond between two like atoms of a non-metal or metalloid to those atoms.", "Electrons between the atoms, as in an electride, count as an atom's unless the density has a maximum there.", "The remaining notes are on the crystal's structure and ground state.", "Ho is calculated as trivalent, with its 4f electrons held in the core, so their moment and levels are left out. Its PAW file is pslibrary's, regenerated with an added f projector that was set by agreement with VASP."], "structure": {"cell": {"a": 4.916, "c": 6.88}, "sites": [["Ho", "1a", 0, 0, 0], ["Ho", "1b", 0, 0, 0.5], ["Ni", "2c", "1/3", "2/3", 0], ["Ni", "6i", 0.5, 0, 0.2913], ["B", "2d", "1/3", "2/3", 0.5]], "relaxed_in": "r²SCAN", "starting_structure": "a measured one from the Crystallography Open Database"}, "values": {"mean_charges_e": {"Ho": 1.6, "Ni": -0.32, "B": -0.32}, "charges_of_unlike_sites_e": {"Ni1": -0.36, "Ni2": -0.31}, "mean_basin_volumes_Å3": {"Ho": 14.6, "Ni": 12.4, "B": 7.6}}, "ground_state": {"method": "r²SCAN", "program": "our DFT code", "energy_above_hull_meV_per_atom": 0, "magnetic_order_without_4f_moments": "none"}, "run_times": {"this_property": ["Our DFT code, r²SCAN single point with Bader charges (12 atoms, 700 k-points): 57 s on 4 vCPUs (AMD EPYC)."]}}